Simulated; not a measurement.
{"material": "amorphous Ti₆₁Sc₃₉ oxide", "family": "amorphous high-κ oxides", "design": {"base": "Ti", "second": "Sc", "second_percent": 39, "third": null, "third_percent": 0, "fourth": null, "fourth_percent": 0, "nitrogen": 0}, "nominal_atomic_percent": {"O": 64.35, "Sc": 13.9, "Ti": 21.75}, "method": "One cell of this glass, which learned potentials quenched from the melt and DFT then relaxed. One cell's values scatter about the glass's. Springs kept the hot anions from pairing. So fast a quench leaves more disorder than a real glass has, and the composition may really crystallise or unmix. VASP then calculated the cells in r²SCAN+rVV10 at one k-point, without spin. A cell counts as relaxed if no force is over 0.15 eV/Å. A learned potential proposes how the ions follow a strain or a field, and directions in which it slides are pinned. That can leave one cell's modulus a fifth too high. The moduli are Voigt's averages, an upper bound. Neighbours are counted within 1.32 times the cation's usual distance to its three nearest anions, and their means are over the cations. The mean bond length averages each kind of bond's median. The formation energy is from the elements' crystals and molecules, whose runs had their own cutoff and k-meshes, with no correction. The electrons' responses are plain r²SCAN's. The spectrum is of independent electrons on a finer mesh, with the empty bands raised by HSE06's shift. Tauc's line is fitted where α is 30,000 to 200,000 per cm, and no gap is given where it ends well below the cells' lowest transitions. The index is at 633 nm, from ε∞ in a finite field, with that spectrum's dispersion.", "check_against_measurements": {"summary": "Against measurements on dense films and bulk glasses of oxides and oxynitrides, this method's mean error, and its root-mean-square error in a change, were: density 1% low and 5% (45 cases); Young's modulus 18% low and 21% (29 cases); index 1% high and 3% (34 cases); dielectric constant κ 3% low and 37% (76 cases); Tauc gap 13% low and 23% (31 cases, and 1 with no value). Over amorphous materials of all sorts, they were 1% high and 2% for 50 bond lengths, and 1% high and 13% for 53 coordination numbers. No formation energy or thermal conductivity was compared.", "properties": {"density": {"bar": "met", "least_change_taken_as_resolved": "12%"}, "Young's modulus": {"bar": "missed, with an error in a change of 21% (23% among films), against a bar of 11% and 64% for predicting no change", "least_change_taken_as_resolved": "26%"}, "refractive index": {"bar": "missed, with an error in a change of 4.1% among films, against a bar of 3.5% and 19% for predicting no change", "least_change_taken_as_resolved": "7%"}, "dielectric constant κ": {"bar": "missed, with an error in a change of 37% (45% among films), against a bar of 15% and 90% for predicting no change", "least_change_taken_as_resolved": "57%"}, "Tauc gap": {"bar": "missed, with an error in a change of 23%, against a bar of 9% and 39% for predicting no change", "least_change_taken_as_resolved": "26%"}, "mean bond length": {"bar": "missed, with an error in a change of 2.7% among films, against a bar of 2% and 22% for predicting no change", "least_change_taken_as_resolved": "4%"}, "mean coordination number": {"bar": "missed, with an error in a change of 13% (15% among films), against a bar of 10% and 69% for predicting no change", "least_change_taken_as_resolved": "17%"}}}, "atoms_in_the_cell": {"O": 65, "Sc": 14, "Ti": 22}, "density_g_per_cm3": 3.993, "youngs_modulus_gpa": 144.038, "mean_coordination": 5.917, "mean_bond_length_angstrom": 2.014, "formation_energy_ev_per_atom": -3.511, "static_dielectric_constant": 27.927, "refractive_index": 2.328, "tauc_gap_ev": 4.163, "bulk_modulus_gpa": 122.935, "shear_modulus_gpa": 55.199, "electronic_dielectric_constant": 5.138, "hse06_gap_between_levels_at_gamma_ev": 4.281, "failures": [], "structure_from_the_learned_potential": {"cubic_cell_side_angstrom": 10.421, "positions_angstrom": {"O": [[7.654, 2.274, 10.095], [8.27, 9.768, 6.253], [4.696, 5.848, 4.517], [4.063, 1.855, 4.248], [10.076, 4.874, 1.064], [7.256, 6.145, 7.443], [5.739, 0.779, 9.411], [4.397, 2.017, 6.694], [1.542, 6.823, 5.395], [9.394, 7.705, 8.327], [8.067, 0.709, 1.893], [8.768, 2.323, 4.248], [5.755, 9.293, 0.731], [8.617, 2.955, 7.441], [4.676, 9.959, 5.591], [1.975, 7.012, 8.146], [10.157, 1.145, 6.723], [5.921, 3.173, 3.595], [0.372, 9.91, 1.343], [6.591, 0.772, 4.272], [1.909, 1.192, 0.032], [10.375, 5.043, 3.904], [2.131, 0.47, 5.416], [4.497, 8.508, 8.117], [2.439, 4.223, 4.142], [3.18, 0.773, 2.243], [4.838, 9.018, 3.37], [7.348, 5.514, 4.404], [6.755, 6.847, 10.169], [8.392, 8.747, 0.591], [2.734, 4.527, 6.673], [2.377, 8.855, 3.525], [7.938, 6.325, 1.952], [1.881, 2.264, 7.729], [2.795, 3.452, 1.605], [6.838, 8.697, 8.215], [1.126, 2.035, 3.42], [5.216, 6.615, 1.98], [0.686, 3.126, 5.693], [3.999, 2.331, 9.8], [6.327, 3.928, 6.235], [0.832, 8.889, 6.669], [9.393, 7.334, 5.677], [8.503, 4.735, 9.455], [7.877, 3.524, 1.9], [4.817, 6.091, 7.271], [0.223, 7.438, 0.164], [6.5, 7.814, 5.623], [5.906, 4.062, 8.942], [8.854, 0.06, 8.991], [10.039, 10.292, 4.102], [2.67, 4.576, 9.52], [2.499, 6.349, 2.048], [0.133, 5.16, 7.088], [7.402, 8.554, 3.16], [5.221, 4.021, 1.201], [5.49, 1.559, 1.468], [10.412, 2.381, 1.352], [0.232, 3.147, 9.336], [3.234, 10.358, 8.551], [4.073, 6.691, 9.64], [2.991, 8.868, 0.449], [10.28, 7.848, 3.011], [1.086, 9.399, 9.058], [6.715, 1.252, 6.871]], "Sc": [[9.081, 9.48, 2.478], [6.515, 4.955, 2.602], [8.889, 6.348, 0.175], [1.425, 8.039, 1.645], [8.982, 6.457, 3.773], [5.065, 0.048, 7.613], [1.512, 0.207, 7.433], [0.741, 8.698, 4.7], [4.05, 0.313, 0.279], [3.711, 5.342, 0.761], [1.01, 4.005, 2.47], [3.803, 7.192, 3.39], [2.751, 2.643, 5.678], [7.329, 0.139, 0.051]], "Ti": [[0.014, 3.314, 7.498], [9.933, 8.938, 9.707], [9.226, 3.394, 0.349], [8.444, 0.836, 7.367], [2.251, 2.735, 9.473], [1.267, 5.017, 5.233], [6.26, 9.361, 4.45], [5.728, 7.165, 8.616], [6.025, 5.785, 5.672], [1.262, 1.047, 1.701], [4.286, 2.567, 2.44], [3.191, 5.603, 8.024], [2.913, 8.46, 9.111], [5.828, 2.703, 10.195], [7.385, 4.352, 7.99], [0.338, 7.137, 7.057], [5.772, 2.243, 5.553], [7.463, 2.051, 2.973], [3.496, 10.368, 4.2], [10.321, 1.584, 4.717], [6.545, 7.83, 1.363], [7.926, 8.099, 6.856]]}}, "structure_relaxed_by_dft": {"cubic_cell_side_angstrom": 10.422, "positions_angstrom": {"O": [[7.65, 2.258, 10.069], [8.277, 9.769, 6.259], [4.661, 5.901, 4.583], [4.072, 1.848, 4.246], [10.076, 4.864, 1.053], [7.257, 6.158, 7.462], [5.731, 0.78, 9.41], [4.412, 2.045, 6.7], [1.527, 6.828, 5.384], [9.401, 7.717, 8.349], [8.065, 0.699, 1.863], [8.761, 2.31, 4.232], [5.74, 9.29, 0.73], [8.628, 2.961, 7.431], [4.699, 9.975, 5.595], [1.987, 7.013, 8.124], [10.165, 1.135, 6.708], [5.916, 3.18, 3.582], [0.327, 9.888, 1.26], [6.597, 0.768, 4.261], [1.9, 1.191, 0.051], [10.368, 5.045, 3.896], [2.153, 0.478, 5.41], [4.481, 8.502, 8.099], [2.434, 4.228, 4.152], [3.171, 0.767, 2.25], [4.84, 9.027, 3.384], [7.317, 5.529, 4.374], [6.744, 6.831, 10.174], [8.365, 8.723, 0.594], [2.701, 4.531, 6.682], [2.373, 8.851, 3.51], [7.951, 6.33, 1.939], [1.884, 2.26, 7.721], [2.817, 3.469, 1.635], [6.828, 8.726, 8.246], [1.128, 2.058, 3.41], [5.22, 6.602, 1.992], [0.683, 3.129, 5.689], [3.987, 2.306, 9.849], [6.349, 3.941, 6.232], [0.818, 8.898, 6.67], [9.38, 7.324, 5.702], [8.505, 4.729, 9.447], [7.88, 3.506, 1.883], [4.827, 6.076, 7.298], [0.23, 7.446, 0.167], [6.519, 7.819, 5.646], [5.895, 4.058, 8.934], [8.875, 0.055, 8.995], [10.072, 10.299, 4.064], [2.69, 4.56, 9.524], [2.501, 6.341, 2.051], [0.122, 5.164, 7.113], [7.388, 8.548, 3.164], [5.237, 4.016, 1.175], [5.505, 1.551, 1.478], [10.4, 2.356, 1.343], [0.239, 3.126, 9.336], [3.24, 10.375, 8.565], [4.057, 6.702, 9.643], [2.975, 8.871, 0.45], [10.272, 7.854, 3.018], [1.099, 9.4, 9.039], [6.729, 1.248, 6.865]], "Sc": [[9.067, 9.477, 2.481], [6.543, 4.942, 2.56], [8.896, 6.361, 0.151], [1.428, 8.019, 1.661], [8.973, 6.463, 3.779], [5.069, 0.035, 7.622], [1.525, 0.207, 7.423], [0.749, 8.689, 4.708], [4.047, 0.295, 0.296], [3.726, 5.344, 0.761], [1.012, 4.013, 2.469], [3.808, 7.197, 3.392], [2.751, 2.654, 5.671], [7.32, 0.113, 0.022]], "Ti": [[0.02, 3.333, 7.495], [9.98, 9.0, 9.789], [9.228, 3.389, 0.339], [8.464, 0.851, 7.371], [2.251, 2.726, 9.466], [1.256, 5.027, 5.232], [6.265, 9.356, 4.483], [5.718, 7.167, 8.637], [6.037, 5.813, 5.675], [1.239, 1.032, 1.702], [4.299, 2.565, 2.442], [3.193, 5.597, 8.025], [2.91, 8.46, 9.107], [5.826, 2.698, 10.179], [7.384, 4.355, 7.984], [0.312, 7.15, 7.089], [5.786, 2.249, 5.562], [7.451, 2.027, 2.952], [3.506, 10.371, 4.176], [10.322, 1.591, 4.705], [6.545, 7.83, 1.373], [7.943, 8.116, 6.906]]}}, "run_times": ["melt and quench on the learned potential PET-MAD-S 1.6 (with VASP's single points, to correct its pressure), 6 runs (101 atoms): 3,259 to 14,993 s each on 4 vCPUs (AMD EPYC, Intel Xeon).", "r²SCAN+rVV10 relaxation in VASP, 6 runs (101 atoms): 520 to 1,389 s each on 16 vCPUs (AMD EPYC, Intel Xeon).", "r²SCAN response to a field in VASP, 4 runs (101 atoms): 1,087 to 2,638 s each on 16 vCPUs (AMD EPYC, Intel Xeon).", "r²SCAN+rVV10 force constants in VASP, 4 runs (101 atoms): 534 to 1,621 s each on 16 vCPUs (AMD EPYC, Intel Xeon).", "r²SCAN+rVV10 elastic constants in VASP, 6 runs (101 atoms): 1,358 to 3,531 s each on 16 vCPUs (AMD EPYC, Intel Xeon).", "HSE06 levels in VASP, 4 runs (101 atoms): 304 to 532 s each on 16 vCPUs (AMD EPYC, Intel Xeon).", "r²SCAN optical spectrum in VASP, 4 runs (101 atoms): 606 to 1,272 s each on 16 vCPUs (AMD EPYC, Intel Xeon)."]}